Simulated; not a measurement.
{"formula": "MnPd4Pt", "space_group": "P2/m", "property": "magnetic ground state among collinear orders", "method": {"name": "r²SCAN", "program": "dft", "known_error": "On metals of V to Ni other than oxides and halides in our tests, it told rightly whether a magnet has a net moment or is an antiferromagnet in 82 of 96, made strong magnets' net moments 14% too large on average, and gave moments to 13 of 22 that have no magnetic order. Its competing phases and elements may have used any of our builds. Put on one zero, their energies agreed within 0.13 meV per atom in nine of ten, but about one magnetic run in fifty ended in another state."}, "notes": ["The moments are spins alone, and a site's is that within a sphere whose radius is about 0.4 of its atom's shortest bond.", "The values with spin–orbit coupling rest on a further run, with no atom moved and the spins started along c. All the others leave it out.", "Plain r²SCAN's moments in the antiferromagnetic metals that we tested were about right where the measured ones are large, but 1 to 2 μB too high where those are about 2 μB or less. Plain r²SCAN also gives moments, small or large, to many metals that have no magnetic order."], "caution": "Some of these results are doubtful; see the notes after them.", "structure": {"cell": {"a": 4.766, "b": 2.792, "c": 6.724, "beta": 90.09}, "sites": [["Mn", "1a", 0, 0, 0], ["Pd", "2m", 0.3321, 0, 0.671], ["Pd", "2n", 0.1651, 0.5, 0.3304], ["Pt", "1e", 0.5, 0.5, 0]], "relaxed_in": "r²SCAN", "starting_structure": "a calculated one from the Alexandria database"}, "values": {"magnetic_order": "antiferromagnetic", "kind_of_order_is_decided_in_this_method": true, "net_moment_μB_per_formula_unit": 0.0, "site_moments_μB": {"Mn": [4.13, -4.13]}, "with_spin_orbit": {"sizes_of_spin_moments_μB": {"Mn": 4.13}}, "without_it_on_the_same_k_points": {"sizes_of_spin_moments_μB": {"Mn": 4.13}}, "list_of_orders": [{"order": "the ground state's order (spins opposed in all of the Mn–Mn pairs at 2.82 Å, none at 4.74 Å and none at 6.71 Å)", "energy_meV_per_magnetic_atom": -69}, {"order": "spins opposed in all of the Mn–Mn pairs at 2.82 Å, none at 4.74 Å and all at 6.71 Å", "energy_meV_per_magnetic_atom": -60}, {"order": "spins opposed in all of the Mn–Mn pairs at 2.82 Å, all at 4.74 Å and all at 6.71 Å", "energy_meV_per_magnetic_atom": -50}, {"order": "spins opposed in all of the Mn–Mn pairs at 2.82 Å, all at 4.74 Å and none at 6.71 Å", "energy_meV_per_magnetic_atom": -41}, {"order": "parallel spins", "energy_meV_per_magnetic_atom": 0}]}, "ground_state": {"method": "r²SCAN", "program": "dft", "energy_above_hull_meV_per_atom": 28}, "notes_on_the_results": {"notes": ["By their coarse meshes of k-points, the list's energies can be several meV off.", "The crystal lies 28 meV per atom above another structure of this formula, one built by analogy with a form of MgPd₄Pt, in space group Cmmm.", "Spins are opposed in all of the Mn–Mn pairs at 2.79 Å. The spins form alternating (010) layers, 2.8 Å apart.", "This is the lowest state found from ten collinear starts. The list's distances and energies, per Mn, are from rougher runs with fewer k-points, on the structure relaxed from parallel spins. With the two compared states relaxed and with the full k-points, this state lies 77 meV per Mn below parallel spins. The list leaves out further states, from −40 up."]}}